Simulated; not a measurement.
{"formula": "CaBeNbN3", "space_group": "P2_1/m", "property": "band gap", "method": {"name": "HSE06, without phonons or spin–orbit coupling, but for the values that name the coupling", "program": "dft", "known_error": "In our tests on 150 semiconductors to which it gave 1 to 4 eV, HSE06 missed the measured gap by 0.3 eV on average, and was up to about 1 eV too narrow in ionic ones."}, "values": {"band_gap_eV": 1.74, "gap_type": "direct", "valence_top_at": "Γ", "conduction_bottom_at": "Γ", "least_direct_gap_eV": 1.74, "band_gap_with_spin_orbit_eV": 1.74}, "structure": {"cell": {"a": 6.725, "b": 3.108, "c": 6.826, "beta": 104.74}, "sites": [["Ca", "2e", 0.1897, 0.25, 0.2222], ["Be", "2e", 0.0789, 0.25, 0.5985], ["Nb", "2e", 0.6662, 0.25, 0.1716], ["N", "2e", 0.1309, 0.25, 0.8542], ["N", "2e", 0.5486, 0.25, 0.8403], ["N", "2e", 0.8259, 0.25, 0.4706]], "relaxed_in": "r²SCAN", "starting_structure": "a calculated one from the Alexandria database"}, "ground_state": {"method": "r²SCAN", "program": "dft", "energy_above_hull_meV_per_atom": 34, "band_gap_eV": 1.15, "magnetic_order": "none"}, "notes_on_the_results": {"notes": ["Spin–orbit coupling doesn't change the gap in r²SCAN on this structure, and so is taken not to change HSE06's."]}, "run_times": {"this_property": ["HSE06 single point with band energies (12 atoms, 120 k-points, bands at 4 k-points): 15 s on 16 vCPUs (Intel Xeon).", "r²SCAN+SOC single point with band energies (12 atoms, 72 k-points, with a search for the band edges over many further k-points): 7 s on 16 vCPUs (Intel Xeon).", "Together these used 5.9 vCPU-minutes.", "Of these, the runs added for a study of the band edges with spin–orbit coupling (methods run: r²SCAN+SOC) used 1.9 vCPU-minutes.", "A calculation may also rest on runs that weren't added for it."]}}